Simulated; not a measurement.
{"formula": "Sc5Si3", "space_group": "I4/mcm", "property": "electric field gradients and quadrupole couplings", "method": {"name": "r²SCAN", "program": "dft", "known_error": "In our tests on 74 crystals, none a known magnet or with a U, 83 quadrupole couplings lay typically 10% from the measured ones, but small ones can be far off, and in four salts with nearly degenerate d orbitals Fe's Mössbauer splittings were mostly 1.6 to 3 times too large."}, "notes": ["The gradients are for atoms at rest. Vzz is the tensor's principal value of largest size. A coupling is the size of eQVzz/h, for the isotope's tabulated quadrupole moment Q (Stone, IAEA, INDC(NDS)-0833, 2021). A site's number counts its element's sites in the structure's order.", "The gradients are those of the magnetic state, whose order, uneven filling of the orbitals or slight distortion can give a site a gradient or an asymmetry that the structure's symmetry forbids. Where it makes a site's atoms differ, the largest is given. An NQR line leaves out the hyperfine field of that order, which would split it."], "caution": "Some of these results are doubtful; see the notes after them.", "structure": {"cell": {"a": 7.074, "c": 12.517}, "sites": [["Sc", "4c", 0, 0, 0], ["Sc", "16l", 0.167, 0.667, 0.146], ["Si", "4a", 0, 0, 0.25], ["Si", "8h", 0.3719, 0.8719, 0]], "relaxed_in": "r²SCAN", "starting_structure": "a calculated one from the Alexandria database"}, "values": {"sites": {"Sc1": {"Vzz_1e21_V_per_m2": 5.97, "asymmetry": 0.0, "Vzz_axis": "along c", "isotope": "45Sc", "quadrupole_coupling_size_MHz": 31.8, "highest_NQR_line_MHz": 6.8}, "Sc2": {"Vzz_1e21_V_per_m2": -0.63, "asymmetry": 0.77, "Vzz_axis": "at right angles to c", "isotope": "45Sc", "quadrupole_coupling_size_MHz": 3.34, "highest_NQR_line_MHz": 0.671}, "Si1": {"Vzz_1e21_V_per_m2": 0.72, "asymmetry": 0.0}, "Si2": {"Vzz_1e21_V_per_m2": 2.64, "asymmetry": 0.46}}}, "ground_state": {"method": "r²SCAN", "program": "dft", "energy_above_hull_meV_per_atom": 66, "magnetic_order": "ferromagnetic"}, "notes_on_the_results": {"notes": ["At Si1 and Si2, a coarser mesh of k-points may change the gradient by up to a quarter, or by 0.04 × 10²¹ V/m² where it is small.", "The remaining notes are on the crystal's structure and ground state.", "The crystal lies 66 meV per atom above another structure of this formula, one from the Materials Project in space group P6_3/mcm.", "DFT often gives a metal weak moments that the real one lacks, so this one's may not be real."]}, "run_times": {"this_property": ["r²SCAN single point with electric field gradients, 2 runs (16 atoms, spin-polarised): 28 s (288 k-points) and 39 s (600 k-points) on 16 vCPUs (AMD EPYC)."]}}